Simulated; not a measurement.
{"series": "Wet etching by H₂O₂, as an oxidant, with 6 further water molecules: Si–SiH₃, with H or SiH₃ on the centre", "what_changes": "the number of SiH₃ groups on the centre", "about": "These values are gathered from the members' own records, and the series may have further members that aren't given here. A pair of members is compared in the methods that have both. The methods disagree on it if two put it in opposite orders, each by more than any stated margin, and it's otherwise too close to tell if one is within that margin. Signs are counted likewise. A percentage is null where the mean size is within the margin. Agreement between methods doesn't show that they're right.", "quantities": [{"quantity": "the free-energy barrier at 25 °C, in kJ/mol, as the largest rise from the separate reactants, their complex or an intermediate", "methods_and_checks": ["Each cluster is a free molecule, whose name gives the bond that breaks after a dash, or as atoms 1 and 2 of its SMILES, and one step's rate isn't a film's etch rate. The functionals' values are def2-TZVPD single points by PySCF 2.15.1, in SMD water unless another continuum is named, on B3LYP-D4's structures, which a learned potential proposed, and with B3LYP-D4's vibrations. Any CCSD(T) is Psi4 1.11's DLPNO, with MP2's correction to the basis limit and ωB97M-V's solvation. The separate reactants are the cluster alone, and the etchant with its waters, each at 1 mol/L but for water, which is pure. Every method's barrier is along the path whose top is the lowest found by ωB97M-V, though it may start from a minimum beside that path, and every method's highest free energy is on that same path, which needn't be the lowest by the other methods. These calculations missed their check against measurements. ωB97M-V's barriers are 13 kJ/mol (17%) off on average for molecules in water, and order 49 of 53 clearly different pairs rightly, but its differences are about as far off as the measured ones are large. Against films' etch rates it's 27 kJ/mol (30%) off for Si, Ge and their compounds, and 44 (54%) too low for metals' oxides. It orders only 24 of 35 clear pairs of films rightly, and wrongly makes nitride faster than silica in dilute HF, and Ge slower than Si in H₂O₂.", "In our oxidations by peroxides, ωB97M-V is on average 14 kJ/mol (about 12% of the barrier) above CCSD(T) at 100 highest saddles whose O–O is over 1.7 Å, by up to 49, but on average level with it at 292 shorter ones. So a barrier with a long O–O is probably too high, and its choice between two mechanisms with unlike O–O lengths is unreliable.", "The products' complex is the lowest oxidised form that was found, which may lie further steps beyond the last saddle."], "members": [{"member": "SiH₃–SiH₃", "note": "Oxidation in several steps.", "ωB97M-V": 129.3, "PBE0-D3(BJ)": 111.9, "LC-ωPBE-D3(BJ)": 152.8, "ωB97M-V in C-PCM": 137.8}, {"member": "SiH₂(SiH₃)–SiH₃", "note": "Oxidation in several steps.", "ωB97M-V": 123.3, "PBE0-D3(BJ)": 107.2, "r²SCAN-D4": 78.3, "LC-ωPBE-D3(BJ)": 144.3, "ωB97M-V in C-PCM": 133.5}, {"member": "SiH(SiH₃)₂–SiH₃", "note": "Oxidation in several steps.", "ωB97M-V": 122.7, "PBE0-D3(BJ)": 107.7, "r²SCAN-D4": 80.7, "LC-ωPBE-D3(BJ)": 144.3, "ωB97M-V in C-PCM": 129.4}]}, {"quantity": "the path's highest free energy above the separate reactants at 25 °C, in kJ/mol", "methods_and_checks": ["Each cluster is a free molecule, whose name gives the bond that breaks after a dash, or as atoms 1 and 2 of its SMILES, and one step's rate isn't a film's etch rate. The functionals' values are def2-TZVPD single points by PySCF 2.15.1, in SMD water unless another continuum is named, on B3LYP-D4's structures, which a learned potential proposed, and with B3LYP-D4's vibrations. Any CCSD(T) is Psi4 1.11's DLPNO, with MP2's correction to the basis limit and ωB97M-V's solvation. The separate reactants are the cluster alone, and the etchant with its waters, each at 1 mol/L but for water, which is pure. Every method's barrier is along the path whose top is the lowest found by ωB97M-V, though it may start from a minimum beside that path, and every method's highest free energy is on that same path, which needn't be the lowest by the other methods. These calculations missed their check against measurements. ωB97M-V's barriers are 13 kJ/mol (17%) off on average for molecules in water, and order 49 of 53 clearly different pairs rightly, but its differences are about as far off as the measured ones are large. Against films' etch rates it's 27 kJ/mol (30%) off for Si, Ge and their compounds, and 44 (54%) too low for metals' oxides. It orders only 24 of 35 clear pairs of films rightly, and wrongly makes nitride faster than silica in dilute HF, and Ge slower than Si in H₂O₂.", "In our oxidations by peroxides, ωB97M-V is on average 14 kJ/mol (about 12% of the barrier) above CCSD(T) at 100 highest saddles whose O–O is over 1.7 Å, by up to 49, but on average level with it at 292 shorter ones. So a barrier with a long O–O is probably too high, and its choice between two mechanisms with unlike O–O lengths is unreliable.", "The products' complex is the lowest oxidised form that was found, which may lie further steps beyond the last saddle."], "members": [{"member": "SiH₃–SiH₃", "ωB97M-V": 129.3, "PBE0-D3(BJ)": 111.9, "LC-ωPBE-D3(BJ)": 152.8, "ωB97M-V in C-PCM": 137.8}, {"member": "SiH₂(SiH₃)–SiH₃", "ωB97M-V": 123.3, "PBE0-D3(BJ)": 107.2, "r²SCAN-D4": 78.3, "LC-ωPBE-D3(BJ)": 144.3, "ωB97M-V in C-PCM": 133.5}, {"member": "SiH(SiH₃)₂–SiH₃", "ωB97M-V": 122.7, "PBE0-D3(BJ)": 107.7, "r²SCAN-D4": 80.7, "LC-ωPBE-D3(BJ)": 144.3, "ωB97M-V in C-PCM": 129.4}]}, {"quantity": "the free energy of the whole reaction with the neutral reagent, between separate molecules with no explicit water at 25 °C, in kJ/mol", "methods_and_checks": ["Each cluster is a free molecule, whose name gives the bond that breaks after a dash, or as atoms 1 and 2 of its SMILES, and one step's rate isn't a film's etch rate. The functionals' values are def2-TZVPD single points by PySCF 2.15.1, in SMD water unless another continuum is named, on B3LYP-D4's structures, which a learned potential proposed, and with B3LYP-D4's vibrations. Any CCSD(T) is Psi4 1.11's DLPNO, with MP2's correction to the basis limit and ωB97M-V's solvation. The separate reactants are the cluster alone, and the etchant with its waters, each at 1 mol/L but for water, which is pure.", "Against eight measured equilibria, ωB97M-V's net reactions are 28 kJ/mol (109%) too favourable for the four in which HF replaces a borate's OH, and 6 (47%) off on average for the rest."], "members": [{"member": "SiH₃–SiH₃", "ωB97M-V": -502.7, "PBE0-D3(BJ)": -475.6, "r²SCAN-D4": -489.2, "LC-ωPBE-D3(BJ)": -490.9, "CCSD(T)": -512.1, "ωB97M-V in C-PCM": -504.9}, {"member": "SiH₂(SiH₃)–SiH₃", "ωB97M-V": -490.0, "PBE0-D3(BJ)": -463.2, "r²SCAN-D4": -476.5, "LC-ωPBE-D3(BJ)": -479.0, "CCSD(T)": -498.5, "ωB97M-V in C-PCM": -492.0}, {"member": "SiH(SiH₃)₂–SiH₃", "ωB97M-V": -477.9, "PBE0-D3(BJ)": -451.6, "r²SCAN-D4": -464.6, "LC-ωPBE-D3(BJ)": -467.2, "CCSD(T)": -485.8, "ωB97M-V in C-PCM": -480.0}], "agreement": {"margin": 4.0, "all methods": {"on_each_member's_sign": {"agree": 3, "disagree": 0}, "on_each_pair's_order": {"agree": 3, "disagree": 0}}, "PBE0-D3(BJ) against ωB97M-V": {"on_each_member's_sign": {"agree": 3, "disagree": 0}, "on_each_pair's_order": {"agree": 3, "disagree": 0}, "mean_difference": 26.7, "mean_absolute_difference_as_percent_of_the_mean_size": 5.5, "mean_absolute_difference_in_changes_between_members_as_percent_of_their_mean_size": 3.2}, "r²SCAN-D4 against ωB97M-V": {"on_each_member's_sign": {"agree": 3, "disagree": 0}, "on_each_pair's_order": {"agree": 3, "disagree": 0}, "mean_difference": 13.4, "mean_absolute_difference_as_percent_of_the_mean_size": 2.7, "mean_absolute_difference_in_changes_between_members_as_percent_of_their_mean_size": 0.8}, "LC-ωPBE-D3(BJ) against ωB97M-V": {"on_each_member's_sign": {"agree": 3, "disagree": 0}, "on_each_pair's_order": {"agree": 3, "disagree": 0}, "mean_difference": 11.2, "mean_absolute_difference_as_percent_of_the_mean_size": 2.3, "mean_absolute_difference_in_changes_between_members_as_percent_of_their_mean_size": 4.4}, "CCSD(T) against ωB97M-V": {"on_each_member's_sign": {"agree": 3, "disagree": 0}, "on_each_pair's_order": {"agree": 3, "disagree": 0}, "mean_difference": -8.6, "mean_absolute_difference_as_percent_of_the_mean_size": 1.8, "mean_absolute_difference_in_changes_between_members_as_percent_of_their_mean_size": 6.0}, "ωB97M-V in C-PCM against ωB97M-V": {"on_each_member's_sign": {"agree": 3, "disagree": 0}, "on_each_pair's_order": {"agree": 3, "disagree": 0}, "mean_difference": -2.1, "mean_absolute_difference_as_percent_of_the_mean_size": 0.4, "mean_absolute_difference_in_changes_between_members_as_percent_of_their_mean_size": 0.8}}}]}